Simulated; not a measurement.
{"formula": "C15H15NO5", "space_group": "P-1", "property": "Bader charges", "method": {"name": "r²SCAN+rVV10, with Bader's analysis of the density", "program": "our DFT code", "known_error": "In our tests on over 100 crystals, our DFT code's and VASP's mean charges of an element differed by 0.01 e in the median, and by about 0.3 e at most, in perchlorates, where our DFT code's match a calculation with all the electrons."}, "notes": ["Sites are numbered by element in the order of the structure's list, and are given only where an element's atoms differ by 0.05 e or more.", "A Bader charge is not an oxidation state: in a salt it's usually smaller, and in an alloy it also counts how the atoms share the space.", "Our own script averages the atoms' charges, and gives any maximum of the density on a bond between two like atoms of a non-metal or metalloid to those atoms.", "The remaining notes are on the crystal's structure and ground state.", "In a crystal of molecules, the gap in r²SCAN+rVV10 was typically 35 to 45% narrower than by G₀W₀ in our tests."], "values": {"mean_charges_e": {"C": 0.41, "H": 0.08, "O": -1.2, "N": -1.27}, "charges_of_unlike_sites_e": {"C1": -0.04, "C2": 0.41, "C3": 0.44, "C4": 1.45, "C5": -0.02, "C6": 1.62, "C7": -0.03, "C8": -0.01, "C9": -0.03, "C10": 0.35, "C11": -0.02, "C12": -0.05, "C13": -0.02, "C14": 1.68, "C15": 0.36, "H1": 0.07, "H2": 0.06, "H3": 0.05, "H4": 0.07, "H5": 0.07, "H6": 0.06, "H7": 0.05, "H8": 0.06, "H9": 0.1, "H10": 0.05, "H11": 0.1, "H12": 0.06, "H13": 0.09, "H14": 0.1, "H15": 0.16, "O1": -1.23, "O2": -1.15, "O3": -1.23, "O4": -1.22, "O5": -1.16}, "mean_basin_volumes_Å3": {"C": 9.0, "H": 6.1, "O": 16.6, "N": 10.6}}, "structure": {"cell": {"a": 7.185, "b": 8.877, "c": 11.063, "alpha": 67.62, "beta": 81.13, "gamma": 86.84}, "sites": [["C", "2i", 0.1097, 0.097, 0.0936], ["C", "2i", 0.1116, 0.1597, 0.558], ["C", "2i", 0.1585, 0.5029, 0.8188], ["C", "2i", 0.2266, 0.0652, 0.2019], ["C", "2i", 0.2981, 0.5987, 0.4221], ["C", "2i", 0.2832, 0.6892, 0.6083], ["C", "2i", 0.3218, 0.5077, 0.2355], ["C", "2i", 0.3217, 0.6329, 0.2829], ["C", "2i", 0.3325, 0.5428, 0.1016], ["C", "2i", 0.3311, 0.7967, 0.1931], ["C", "2i", 0.3271, 0.7148, 0.4677], ["C", "2i", 0.3469, 0.7042, 0.013], ["C", "2i", 0.3471, 0.8306, 0.0582], ["C", "2i", 0.3838, 0.1203, 0.6582], ["C", "2i", 0.4013, 0.8781, 0.369], ["H", "2i", 0.0446, -0.0132, 0.0983], ["H", "2i", 0, 0.182, 0.105], ["H", "2i", 0.0481, 0.2317, 0.6144], ["H", "2i", 0.0788, 0.2093, 0.4575], ["H", "2i", 0.0654, 0.0332, 0.6078], ["H", "2i", 0.0696, 0.5993, 0.8344], ["H", "2i", 0.0802, 0.3892, 0.8563], ["H", "2i", 0.1952, 0.1522, -0.0031], ["H", "2i", 0.2502, 0.4785, 0.4899], ["H", "2i", 0.2846, 0.489, 0.8657], ["H", "2i", 0.3136, 0.3821, 0.3043], ["H", "2i", 0.3304, 0.4434, 0.068], ["H", "2i", 0.3589, 0.7344, 0.9072], ["H", "2i", 0.3592, 0.954, -0.0136], ["H", "2i", 0.3609, 0.9744, 0.4067], ["O", "2i", 0.2319, 0.1633, 0.2547], ["O", "2i", 0.2116, 0.5393, 0.6804], ["O", "2i", 0.291, 0.0841, 0.766], ["O", "2i", 0.3025, 0.7907, 0.6544], ["O", "2i", 0.3136, 0.1663, 0.5448], ["N", "2i", 0.3223, 0.9187, 0.2465]], "relaxed_in": "r²SCAN+rVV10", "starting_structure": "a measured one from the Crystallography Open Database"}, "ground_state": {"method": "r²SCAN+rVV10", "program": "our DFT code", "energy_above_hull_meV_per_atom": 211, "magnetic_order": "none"}, "run_times": {"this_property": ["Our DFT code, r²SCAN+rVV10 single point with Bader charges (72 atoms, 72 k-points): 31 s on 16 vCPUs (AMD EPYC)."]}}